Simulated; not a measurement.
{"formula": "In9Sn2Bi", "space_group": "P4/mmm", "property": "Mössbauer parameters", "of": {"nucleus": "119Sn"}, "method": {"name": "r²SCAN", "program": "dft", "known_error": "In our tests its isomer shifts missed 27 measured ones by 0.12 mm/s on average, and its splittings were typically a quarter off, and too large for tin(II)."}, "notes": ["The parameters are for atoms at rest. Velocities are for the γ ray of 23.87 keV. The splitting has the sign of eQVzz, for the excited level's tabulated quadrupole moment Q of −132 mb (Stone, IAEA, INDC(NDS)-0833, 2021).", "The isomer shift is against CaSnO₃ or SnO₂, from the density at the nucleus by a straight line that is fitted to the measured shifts of 27 sites. How well it ranks similar crystals hasn't been tested.", "Spin–orbit coupling is left out, which can move the gradients at and beside In, Sn and Bi. In our tests it moved some heavy elements' by next to nothing, and Bi's in Bi₂Se₃ by over half.", "The remaining notes are on the crystal's structure and ground state.", "r²SCAN puts grey tin, the reference for Sn, about 0.1 eV per atom too far below white tin, the metal (against the real difference in Mehl et al., arXiv:2010.07168). So a metal's formation energy can be about 0.1 eV too high for each Sn atom, as our fit to measured intermetallics also finds, with a wide scatter. That changes its energy above the hull only where elemental Sn is a competing phase."], "caution": "Some of these results are doubtful; see the notes after them.", "values": {"sites": {"Sn": {"isomer_shift_mm_per_s": 2.86, "quadrupole_splitting_mm_per_s": 0.08}}}, "structure": {"cell": {"a": 4.774, "c": 14.346}, "sites": [["In", "1a", 0, 0, 0], ["In", "2e", 0, 0.5, 0.5], ["In", "2g", 0, 0, 0.3345], ["In", "4i", 0, 0.5, 0.1706], ["Sn", "2h", 0.5, 0.5, 0.3381], ["Bi", "1c", 0.5, 0.5, 0]], "relaxed_in": "r²SCAN", "starting_structure": "a calculated one from the Alexandria database"}, "ground_state": {"method": "r²SCAN", "program": "dft", "energy_above_hull_meV_per_atom": 74, "magnetic_order": "none"}, "notes_on_the_results": {"notes": ["At Sn, a coarser mesh of k-points changes the quadrupole splitting by 0.03 mm/s.", "So its gradient, in 10²¹ V/m², isn't given as a value: Vzz = −0.92 along c and η = 0.", "By Löwdin's projections, Sn's valence shell holds 1.59 s and 2.25 p electrons, of which the p orbital along the axis of Vzz holds 0.76 electrons, and the two across it 0.75 each on average. These counts move charge from anions to cations, so they compare only between sites with like neighbours, and to about 0.03 electron. In our tests an imbalance of under 0.2 electron followed the gradient poorly. In a few test crystals an s electron was worth about +3.6 mm/s of shift, and a p electron −0.4."]}, "run_times": {"this_property": ["r²SCAN single point with electric field gradients (12 atoms, 588 k-points): 10 s on 16 vCPUs (AMD EPYC).", "r²SCAN single point with electric field gradients (12 atoms, 288 k-points): 51 s on 4 vCPUs (Intel Xeon).", "r²SCAN single point (12 atoms, 288 k-points): 53 s on 4 vCPUs (Intel Xeon).", "Together these used 9.6 vCPU-minutes."]}}